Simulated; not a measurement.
{"formula": "Ti3Zn2Al", "space_group": "P4/mmm", "property": "electric field gradients and quadrupole couplings", "method": {"name": "r²SCAN", "program": "dft", "known_error": "In our tests on 74 crystals, none a known magnet or with a U, 83 quadrupole couplings lay typically 10% from the measured ones, but small ones can be far off, and in four salts with nearly degenerate d orbitals Fe's Mössbauer splittings were mostly 1.6 to 3 times too large."}, "notes": ["The gradients are for atoms at rest. Vzz is the tensor's principal value of largest size. A coupling is the size of eQVzz/h, for the isotope's tabulated quadrupole moment Q (Stone, IAEA, INDC(NDS)-0833, 2021). A site's number counts its element's sites in the structure's order.", "The remaining notes are on the crystal's structure and ground state.", "r²SCAN can give a metal moments that are too large, or that the real one lacks, and can choose the wrong order."], "caution": "Some of these results are doubtful; see the notes after them.", "structure": {"cell": {"a": 2.799, "c": 11.959}, "sites": [["Ti", "1a", 0, 0, 0], ["Ti", "2g", 0, 0, 0.3267], ["Zn", "2h", 0.5, 0.5, 0.1636], ["Al", "1d", 0.5, 0.5, 0.5]], "relaxed_in": "r²SCAN", "starting_structure": "a calculated one from the Open Quantum Materials Database"}, "values": {"sites": {"Ti1": {"Vzz_1e21_V_per_m2": 1.87, "asymmetry": 0.33, "isotope": "49Ti", "quadrupole_coupling_size_MHz": 11.2, "highest_NQR_line_MHz": 2.36}, "Ti2": {"Vzz_1e21_V_per_m2": 1.27, "asymmetry": 0.14, "isotope": "49Ti", "quadrupole_coupling_size_MHz": 7.58, "highest_NQR_line_MHz": 1.62}, "Zn": {"Vzz_1e21_V_per_m2": -5.02, "asymmetry": 0.09, "isotope": "67Zn", "quadrupole_coupling_size_MHz": 14.8, "highest_NQR_line_MHz": 4.44}, "Al": {"Vzz_1e21_V_per_m2": -2.52, "asymmetry": 0.05, "Vzz_axis": "along c", "isotope": "27Al", "quadrupole_coupling_size_MHz": 8.93, "highest_NQR_line_MHz": 2.68}}}, "ground_state": {"method": "r²SCAN", "program": "dft", "energy_above_hull_meV_per_atom": 1, "magnetic_order": "antiferromagnetic", "kind_of_order_is_decided_in_this_method": false}, "notes_on_the_results": {"notes": ["By Löwdin's projections, Al's p orbital along the axis of Vzz holds 1.05 electrons, and the two across it 0.78 each on average. These counts move charge from anions to cations, so they compare only between sites with like neighbours, and to about 0.03 electron. In our tests such counts followed large changes of a gradient, but not always those of about 10%.", "At Ti1, Ti2 and Zn, a coarser mesh of k-points may change the gradient by up to a quarter, or by 0.04 × 10²¹ V/m² where it is small.", "The gradients are those of the magnetic state, whose order, uneven filling of the orbitals or slight distortion can give a site a gradient or an asymmetry that the structure's symmetry forbids. Where it makes a site's atoms differ, the largest is given. Vzz runs from −2.52 to −2.36 at Al and from −5.02 to −4.80 at Zn. An NQR line leaves out the hyperfine field of that order, which would split it.", "The remaining notes are on the crystal's structure and ground state.", "The magnetic order is undecided, since the lowest states are too close to rank with confidence.", "In its magnetic order, a distortion strains the crystal by up to 0.4% and shifts atoms by up to 0.02 Å, which is averaged out in the structure that is given."]}, "run_times": {"this_property": ["r²SCAN single point with electric field gradients, 2 runs (24 atoms, spin-polarised): 48 s (234 k-points) and 95 s (512 k-points) on 16 vCPUs (AMD EPYC).", "r²SCAN single point (24 atoms, 512 k-points, spin-polarised): 2.1 min on 16 vCPUs (AMD EPYC).", "Together these used 72 vCPU-minutes."]}}